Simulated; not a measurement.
{"material": "amorphous Tm₀.₇Sc₀.₃O₀.₉₁N₀.₃₉ on GaN", "family": "amorphous insulators on GaN and silicon carbide", "design": {"channel": "GaN", "host": "Tm", "guest": "Sc", "share": 0.3, "nitrogen": 0.3}, "what": "band alignment of amorphous Tm₀.₇Sc₀.₃O₀.₉₁N₀.₃₉ on GaN(0001)", "method": "The line-up is the mean of 10 stacks in r²SCAN, and the insulator's edges are the median of 6 vibrating cells in dielectric-dependent PBE0. All were quenched with the learned potential PET-MAD. The channel's edges are HSE06's, with spin–orbit coupling. The code is our DFT code, but for the channel's lattice and spin–orbit shift and the permittivity, which are VASP's. The interfaces are abrupt, with no interlayer. A stack has a gap if r²SCAN gives it over 0.3 eV at its one k-point. The others are averaged in, and the barriers are unsound if they are the majority. The optical permittivity is from r²SCAN in VASP.", "check_against_measurements": {"summary": "Barriers for holes were compared with 18 photoemission values from three groups, mostly of simple oxides on GaN. A change of insulator within one group's values was 0.63 eV off, against 1.03 eV for predicting no change, but among the metal oxides alone it was hardly better than predicting no change. Barriers for electrons failed the same check (1.6 eV off, no better than no change), and oxynitrides, the interface's own dipole and the other properties are unchecked.", "properties": {"barrier for holes": {"bar": "missed, with an error in a change of 0.63 eV, where 0.5 was allowed and predicting no change gives 1.03", "least_change_taken_as_resolved": "0.65 eV"}}, "failed": {"barrier for electrons": "an error in a change of 1.63 eV, against a bar of 0.50 and 1.60 for predicting no change"}}, "known_limit": "Against 12 measured cases on GaN and SiC, ten of this method's conduction edges were within about 0.8 eV, as often high as low. MgO's was about 3 eV too low, and that of an oxide of Al and Ti 1.5 eV too high. So a change in the barrier for electrons between insulators was no better than predicting none. Where our DFT code holds a lanthanide's 4f shell in the core, it uses pslibrary's PAW files with an added f projector. That projector was set by agreement with VASP, so a repeat in VASP isn't wholly independent.", "caveats": ["The learned potential treated Tm as Lu. DFT has Tm with its 4f shell in the core, so the edges leave out any 4f levels.", "By our own rule, a cell is partly crystallised if its cations' strongest Bragg peak is over half a perfect crystal's. Glassy ones have 0.15 to 0.4 of it, and some lie between.", "The hybrid's gaps of these glasses can miss those of real films by about 2 eV either way. Silica's is 9.9 eV against a measured 8.9 (Afanas'ev and Stesmans, 2000), and MgO's barriers on GaN are 2.3 eV for holes and 0.1 for electrons, against a measured 1.2 and 2.8 (Supardan and colleagues, 2019)."], "percent_of_stacks_with_a_gap": 100.0, "channel_gap_ev": 3.154, "values": {"electron_barrier_ev": 1.218, "hole_barrier_ev": -0.559, "insulator_gap_ev": 3.812, "density_g_cm3": 7.663, "optical_permittivity": 4.72}, "standard_errors_of_sampling": {"electron_barrier_ev": 0.115, "hole_barrier_ev": 0.12, "insulator_gap_ev": 0.097, "density_g_cm3": 0.078, "optical_permittivity": 0.065}, "partly_crystallised_but_counted_with_the_rest": {"stacks": "0 of 10", "cells_of_the_glass": "0 of 6"}, "definitions": "The barrier for holes is the channel's valence edge less the insulator's, and that for electrons is the insulator's conduction edge less the channel's. By our own rule, the glass's valence edge passes over one filled level for every 20 anions, which in oxides usually puts it 0.2 to 0.7 eV under the highest, and with nitrogen can put it further. Its conduction edge passes over up to as many empty levels that are spread over fewer than ten atoms.", "run_times": ["r²SCAN and HSE06 on the channel's crystal in our DFT code (4 atoms): 11 s on 16 vCPUs (Intel Xeon).", "melt, quench and vibrations of the glass with PET-MAD, 6 runs (106 atoms): 670 to 1,798 s each on 4 vCPUs (AMD EPYC, Intel Xeon).", "r²SCAN relaxation of the glass in our DFT code, 6 runs (106 atoms): 240 to 639 s each on 16 vCPUs (Intel Xeon).", "levels of the glass in our DFT code, once with HSE06 and twice with dielectric-dependent PBE0, 6 runs (106 atoms): 385 to 1,136 s each on 16 vCPUs (Intel Xeon).", "melt and quench of the insulator on the channel with PET-MAD, 10 runs (284 atoms): 977 to 1,979 s each on 16 vCPUs (AMD EPYC, Intel Xeon).", "r²SCAN relaxation of the stack in our DFT code, 10 runs (374 atoms): 636 to 2,312 s each on 16 vCPUs (Intel Xeon)."]}